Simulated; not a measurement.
{"formula": "CoSbS3", "space_group": "Pnma", "property": "point defect", "of": {"defect": "S on Sb's site"}, "method": {"name": "r²SCAN supercell at one k-point, searched from several starting structures in PBEsol, corrected for its size, and set against HSE06's band edges", "program": "VASP 6.6.1, with our DFT code for the band edges and the permittivity, and pydefect 0.10.1 for the correction"}, "notes": ["Charges from +1 to −1 were calculated, in a supercell of 80 atoms whose images lie 11.1 Å apart. There, at one mean-value k-point, away from Γ, VASP relaxed eleven defect structures with PBEsol, and then, with r²SCAN, the best at each charge that the defect held. A relaxation stops, often at its first step in the second functional, once it is predicted to gain under 4 meV more in the first or 8 meV in the second, and that gain is counted. One that runs out of steps may have up to 50 meV left. The size correction (after Kumagai and Oba) uses a static permittivity of 19 to 62 by axis.", "This method has missed carriers that trap themselves on low-spin Co in its oxides, so it may miss one on Co here, and a level near a band edge may in truth be deeper.", "Only the nearest neighbours are listed, so longer bonds may be left out. HSE06 may make the gap of a non-magnetic compound of Co far too wide, as it does pyrite's by over 1 eV, so levels may lie nearer one edge or both than is given. The edges' error also passes into the formation energies of charged states, and of those with a shallow or localised carrier."], "caution": "Some of these results are doubtful; see the notes after them.", "values": {"host_band_gap_eV": 1.05, "stable_charges": [-1], "further_charges_may_be_stable": true, "transition_levels": [], "formation_energy_with_fermi_level_at_valence_band_top_eV": {"-1": 1.89}, "formation_energy_with_fermi_level_in_mid_gap_eV": 1.36, "growth_for_these_energies": {"favours_the_defect": "most", "chemical_potentials_from_elements_at_0_K_eV": {"S": -0.18, "Sb": -0.49}, "in_equilibrium_with": ["the phases into which the crystal would decompose, in its place", "solid CoS₂ from the Materials Project", "solid Co₃S₄ from the Materials Project", "solid Sb₂S₃ from the Materials Project"]}}, "structure": {"cell": {"a": 8.502, "b": 3.537, "c": 12.551}, "sites": [["Co", "4c", 0.1565, 0.25, 0.0463], ["Sb", "4c", 0.0191, 0.25, 0.6653], ["S", "4c", 0.1831, 0.25, 0.4925], ["S", "4c", 0.2813, 0.25, 0.2067], ["S", "4c", 0.4991, 0.25, 0.5969]], "relaxed_in": "r²SCAN", "starting_structure": "a calculated one from the Alexandria database"}, "ground_state": {"method": "r²SCAN", "program": "our DFT code", "energy_above_hull_meV_per_atom": 36, "magnetic_order": "none"}, "notes_on_the_results": {"notes": ["Aligned by the mean electrostatic potential, HSE06's valence-band top lies 0.39 eV below r²SCAN's, and its conduction-band bottom 0.20 eV above r²SCAN's, whose gap is 0.46 eV with the supercell's settings. These values leave out spin–orbit coupling, which hardly changes the ground state's gap. Unless it is said below, a deep level stays put while those edges move, so its depth changes by that edge's shift.", "It isn't clear whether one of its orbitals shifts with a band edge from r²SCAN to HSE06, which leaves its donor level (between 0.73 and 1.05 eV below the conduction-band bottom) unsettled.", "At a charge of +1, it has 4 S at 2.09 to 2.89 Å, where Sb had 4 S at 2.51 to 2.99 Å, and lies 0.5 Å off the site. At a charge of −1, it has 2 S at 2.09 Å, where Sb had 4 S at 2.51 to 2.99 Å (of which 2 S are now 3.06 to 3.52 Å away), and lies 0.5 Å off the site.", "These energies put the crystal 36 meV per atom above its competing phases of other formulas, so it is taken as level with them, which narrows the chemical potentials' range or fixes them.", "At a charge of +1 the defect can capture an electron from the conduction-band bottom, which frees 0.72 eV. Its luminescence isn't settled, since its level (+1/0) turns on whether one of its orbitals moves with a band edge, which is in doubt, so these numbers are only for information. The atoms then move, by 3.0 amu^½ Å in mass-weighted distance, and give 0.25 eV to phonons, so the emission peaks at 0.47 eV. Of that relaxation, 0.04 eV is the correction for the cell's size, mostly for the ions' polarisation beyond it. The motion and its forces are only those within the cell. By the forces that set off that motion, the phonons' mean energy is 23 meV, and so the Huang–Rhys factor is 11. That makes the band 0.18 eV wide at half its height in the cold, and 0.28 eV at 300 K. The two states' parabolas cross 0.22 eV up, which is the classical barrier to capture without light. Any error in HSE06's gap passes into these energies. This capture is at the level (+1/0), 0.33 eV above the valence-band top and 0.72 eV below the conduction-band bottom. That isn't among the levels above, since the state at a charge of 0 misses being stable by 0.01 eV where it comes nearest. In that state, with one unpaired electron and 46% of the atoms' spin on two S, it has 3 S at 2.08 to 3.06 Å, where Sb had 4 S at 2.51 to 2.99 Å (of which 1 S is now 2.81 Å away), and lies 0.3 Å off the site.", "The energy at a charge of +1 turns on whether one of its orbitals shifts with a band edge from r²SCAN to HSE06, so neither that nor its levels are settled. Whether a charge more positive than −1 is stable isn't known, since that turns on an energy that this method can't give.", "These numbers aren't settled, and are only for information. With the Fermi level at the valence-band top, the formation energy came out at 1.24 eV at a charge of +1 and 1.57 eV at 0. Counted from the valence-band top, the runs put the level (+1/−1) at 0.33 eV.", "The remaining notes are on the crystal's structure and ground state.", "In r²SCAN, a gap as narrow as this crystal's is often half the real one, or less."], "on_the_method": {"known_error": "This sort of defect wasn't checked systematically, but donors' levels deeper than 0.1 eV were 0.4 eV from measured ones on average, and anion vacancies' 0.6 eV; formation energies were 0.5 eV off for Schottky and Frenkel pairs, nearly all in halides, and a like calculation of neutral oxygen vacancies was 0.8 eV off."}}, "run_times": {"this_property": ["Our DFT code, r²SCAN single point (20 atoms, 32 k-points): 16 s on 4 vCPUs (Intel Xeon).", "Our DFT code, r²SCAN single point (20 atoms, 165 k-points): 17 s on 16 vCPUs (Intel Xeon).", "Our DFT code, HSE06 single point with band energies (20 atoms, 48 k-points, bands at 5 k-points): 94 s on 32 vCPUs (AMD EPYC).", "Our DFT code, r²SCAN single point with band energies (20 atoms, 64 k-points, bands at 4 k-points): 33 s on 4 vCPUs (Intel Xeon).", "Our DFT code, r²SCAN DFPT Γ-point phonons, permittivity and Born charges with their ground state (20 atoms, 60 k-points, further k-points of its own for the field's response): 5.7 min on 16 vCPUs (Intel Xeon).", "Our DFT code, r²SCAN DFPT Γ-point phonons with their ground state (20 atoms, 240 k-points): 4.7 min on 16 vCPUs (Intel Xeon).", "pydefect, finite-size charge corrections, 14 runs: 2 to 4 s each on 4 vCPUs, summing to 37 s.", "Its runs, timed or not, include those on the perfect crystal, and any on an element, but not those behind its hull of competing phases."]}}